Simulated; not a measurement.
{"formula": "Cs3BiU2Se9", "space_group": "P-3m1", "property": "Bader charges", "method": {"name": "r²SCAN+rVV10, with Bader's analysis of the density", "program": "our DFT code", "known_error": "In our tests on over 100 crystals, our DFT code's and VASP's mean charges of an element differed by 0.01 e in the median, and by about 0.3 e at most, in perchlorates, where our DFT code's match a calculation with all the electrons."}, "notes": ["A Bader charge is not an oxidation state: in a salt it's usually smaller, and in an alloy it also counts how the atoms share the space.", "Our own script averages the atoms' charges, and gives any maximum of the density on a bond between two like atoms of a non-metal or metalloid to those atoms.", "The values leave out spin–orbit coupling.", "The remaining notes are on the crystal's structure and ground state.", "Without spin–orbit coupling, the gap in r²SCAN+rVV10 of a compound of Pb, Bi or Po can be far wider than the real one, as it is in PbTe and Bi₂Te₃.", "With spin–orbit coupling a gap in r²SCAN+rVV10 is usually too narrow, so it needn't be nearer the real one than the gap without."], "structure": {"cell": {"a": 7.713, "c": 9.522}, "sites": [["Cs", "1a", 0, 0, 0], ["Cs", "2d", "1/3", "2/3", 0.3374], ["Bi", "1b", 0, 0, 0.5], ["U", "2d", "1/3", "2/3", 0.8347], ["Se", "3e", 0.5, 0, 0], ["Se", "6i", 0.1715, 0.8285, 0.6802]], "relaxed_in": "r²SCAN+rVV10", "starting_structure": "a calculated one from the Alexandria database"}, "values": {"mean_charges_e": {"Cs": 0.81, "Bi": 1.27, "U": 1.95, "Se": -0.85}, "mean_basin_volumes_Å3": {"Cs": 37.1, "Bi": 22.5, "U": 18.8, "Se": 35.4}}, "ground_state": {"method": "r²SCAN+rVV10", "program": "our DFT code", "energy_above_hull_meV_per_atom": 90, "magnetic_order": "none"}, "notes_on_the_results": {"notes": ["The remaining notes are on the crystal's structure and ground state.", "Spin–orbit coupling takes the ground state's density of states at the Fermi level from 0.00 to 0.18 per eV per atom."]}, "run_times": {"this_property": ["Our DFT code, r²SCAN+rVV10 single point with Bader charges (15 atoms, 100 k-points): 73 s on 4 vCPUs (Intel Xeon)."]}}